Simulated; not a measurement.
{"formula": "ZrAuSn2", "space_group": "P4/nmm", "property": "electric field gradients and quadrupole couplings", "method": {"name": "r²SCAN", "program": "dft", "known_error": "These runs use's own PAW data, which differ from the ground state's."}, "notes": ["The gradients are for atoms at rest. Vzz is the tensor's principal value of largest size. A coupling is the size of eQVzz/h, for the isotope's tabulated quadrupole moment Q (Stone, IAEA, INDC(NDS)-0833, 2021). A site's number counts its element's sites in the structure's order.", "Spin–orbit coupling is left out, which can move the gradients at and beside Au and Sn. In our tests it moved some heavy elements' by next to nothing, and Bi's in Bi₂Se₃ by over half.", "The remaining notes are on the crystal's structure and ground state.", "r²SCAN puts grey tin, the reference for Sn, about 0.1 eV per atom too far below white tin, the metal (against the real difference in Mehl et al., arXiv:2010.07168). So a metal's formation energy can be about 0.1 eV too high for each Sn atom, as our fit to measured intermetallics also finds, with a wide scatter. That changes its energy above the hull only where elemental Sn is a competing phase."], "caution": "Some of these results are doubtful; see the notes after them.", "values": {"sites": {"Zr": {"Vzz_1e21_V_per_m2": -1.82, "asymmetry": 0.0, "isotope": "91Zr", "quadrupole_coupling_size_MHz": 7.73, "highest_NQR_line_MHz": 2.32}, "Au": {"Vzz_1e21_V_per_m2": -2.27, "asymmetry": 0.0, "Vzz_axis": "along c", "isotope": "197Au", "quadrupole_coupling_size_MHz": 30.0, "highest_NQR_line_MHz": 15.0}, "Sn1": {"Vzz_1e21_V_per_m2": -12.9, "asymmetry": 0.0}, "Sn2": {"Vzz_1e21_V_per_m2": 18.7, "asymmetry": 0.0}}}, "structure": {"origin_choice": 2, "cell": {"a": 4.225, "c": 9.636}, "sites": [["Zr", "2c", 0.25, 0.25, 0.2593], ["Au", "2a", 0.75, 0.25, 0], ["Sn", "2b", 0.75, 0.25, 0.5], ["Sn", "2c", 0.25, 0.25, 0.8023]], "relaxed_in": "r²SCAN", "starting_structure": "a calculated one from the Open Quantum Materials Database"}, "ground_state": {"method": "r²SCAN", "program": "dft", "energy_above_hull_meV_per_atom": 59, "magnetic_order": "none"}, "notes_on_the_results": {"notes": ["By Löwdin's projections in the DFT code, Au's d orbitals hold 9.67 electrons, and dxy + dx²−y² − (dxz + dyz)/2 − dz² is +0.04, with z along the axis of Vzz. These counts move charge from anions to cations, so they compare only between sites with like neighbours, and to about 0.03 electron. A positive imbalance makes Vzz more positive, but uneven p orbitals, which aren't counted, often outweigh it.", "The gradient at Au is less sure than the known error says. Those of linear gold(I) were 11 to 38% too small, and those of square-planar gold(III) up to 1.9 mm/s off, most of all where the measured one is near zero.", "At Zr, Sn1 and Sn2, a coarser mesh of k-points may change the gradient by up to a quarter, or by 0.04 × 10²¹ V/m² where it is small."]}, "run_times": {"this_property": ["r²SCAN single point with electric field gradients (8 atoms, 2,352 k-points): 2.0 min on 4 vCPUs (Intel Xeon).", "r²SCAN single point with electric field gradients on a coarser k-mesh as a check (8 atoms, 1,152 k-points): 74 s on 4 vCPUs (Intel Xeon).", "r²SCAN single point (8 atoms, 576 k-points): 19 s on 4 vCPUs (AMD EPYC).", "Together these used 14 vCPU-minutes."]}}